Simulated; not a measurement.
{"formula": "TlAcI", "space_group": "P-3m1", "property": "band gap", "method": {"name": "HSE06, without phonons or spin–orbit coupling, but for the values that name the coupling", "program": "dft", "known_error": "In our tests on 27 semiconductors to which it gave under 1 eV, HSE06 missed the measured gap by 0.2 eV on average."}, "notes": ["The change that spin–orbit coupling makes to the gap is from HSE06 made self-consistent with it.", "In our tests on five halides of Tl or Pb, HSE06's gap with the coupling was 0.4 to 1.0 eV narrower than the measured one."], "values": {"band_gap_eV": 0.6, "gap_type": "indirect", "valence_top_at": "A", "conduction_bottom_at": "M", "least_direct_gap_eV": 0.73, "least_direct_gap_at": "A", "band_gap_with_spin_orbit_eV": 0.45, "least_direct_gap_with_spin_orbit_eV": 0.54}, "structure": {"cell": {"a": 4.813, "c": 11.821}, "sites": [["Tl", "2d", "1/3", "2/3", 0.0456], ["Ac", "2c", 0, 0, 0.193], ["I", "2d", "1/3", "2/3", 0.6364]], "relaxed_in": "r²SCAN+rVV10", "starting_structure": "a calculated one from the Open Quantum Materials Database"}, "ground_state": {"method": "r²SCAN+rVV10", "program": "dft", "energy_above_hull_meV_per_atom": 0, "band_gap_eV": 0.47, "band_gap_with_spin_orbit_eV": 0.34, "magnetic_order": "none"}, "notes_on_the_results": {"notes": ["The coupling changes the ground state's gap by at most a third, and on average narrows its direct gaps by under a third of the least one, so the bands are taken not to be inverted by it.", "The remaining notes are on the crystal's structure and ground state.", "The crystal's relaxation began in space group C2/m with 6 atoms in the primitive cell, and ended within 0.03 Å of the higher symmetry of space group P-3m1."]}, "run_times": {"this_property": ["HSE06 single point with band energies, 3 runs (6 atoms): from 31 s (36 k-points, bands at 3 k-points) to 59 s (72 k-points, bands at 2 k-points) on 16 vCPUs (Intel Xeon), summing to 2.0 min.", "HSE06+SOC single point with band energies (6 atoms, 50 k-points, bands at 1 k-point): 9.8 min on 32 vCPUs (Intel Xeon).", "Together these used 5.7 vCPU-hours."]}}